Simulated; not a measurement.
{"formula": "Sr2TiO4", "space_group": "I4/mmm", "property": "band gap", "method": {"name": "HSE06, without phonons or spin–orbit coupling, but for the values that name the coupling", "program": "dft", "known_error": "In our tests on 25 oxides of early transition metals to which it gave 2 to 4 eV, HSE06 missed the measured gap, mostly an edge of absorption, by 0.4 eV on average, and was usually too wide."}, "notes": ["Coordinates of k are in the reciprocal axes of the conventional cell."], "caution": "The crystal's structure or ground state is in some doubt; see the notes after the results.", "structure": {"cell": {"a": 3.889, "c": 12.586}, "sites": [["Sr", "4e", 0, 0, 0.3547], ["Ti", "2a", 0, 0, 0], ["O", "4c", 0, 0.5, 0], ["O", "4e", 0, 0, 0.1578]], "relaxed_in": "r²SCAN", "starting_structure": "a measured one from the Crystallography Open Database"}, "values": {"band_gap_eV": 3.52, "gap_type": "indirect", "valence_top_at": "zone-boundary point k = (0.5, 0.5, 0)", "conduction_bottom_at": "Γ", "least_direct_gap_eV": 3.71, "least_direct_gap_at": "Γ", "band_gap_with_spin_orbit_eV": 3.52}, "measured": ["The measured optical gap is 3.46 eV, from a Tauc plot for an indirect gap, at an unstated temperature, by diffuse reflectance, on a powder, taken here to be of the form with space group I4/mmm (Kato et al., Frontiers in Chemistry, 2018).", "A measured optical gap includes the effect of vibrations, which usually narrow it, by as much as 1 eV in the widest gaps. The exciton's binding lowers it too, and only some calculations include that. It can lie above a calculated one where the gap is indirect or forbidden, or where it is read from a Tauc plot, which depends on the kind of transition that is assumed.", "Measured: band gap 3.25 eV (powder, photoelectrochemical photocurrent spectrum)."], "ground_state": {"method": "r²SCAN", "program": "dft", "energy_above_hull_meV_per_atom": 0, "band_gap_eV": 2.43, "magnetic_order": "none"}, "notes_on_the_results": {"notes": ["Spin–orbit coupling doesn't change the gap in r²SCAN on this structure, and so is taken not to change HSE06's.", "The remaining notes are on the crystal's structure and ground state.", "Learned potentials relaxed some other structures of this formula and put them higher, and DFT didn't calculate them, so one may still be lower."]}, "run_times": {"this_property": ["HSE06 single point with band energies (7 atoms, 147 k-points, bands at 4 k-points): 87 s on 16 vCPUs (Intel Xeon).", "r²SCAN+SOC single point with band energies (7 atoms, 100 k-points, with a search for the band edges): 16 s on 16 vCPUs (Intel Xeon).", "Together these used 27 vCPU-minutes.", "Of these, the runs added for a study of the band edges with spin–orbit coupling used 4.3 vCPU-minutes."]}}